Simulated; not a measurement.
{"material": "amorphous Fe₇₂B₂₃Cu₅", "nominal_atomic_percent": {"B": 23.0, "Cu": 5.0, "Fe": 72.0}, "how_its_cells_were_made": "The learned potential PET-OMat-S 1.0 cooled 4 melts of about 100 atoms (starting temperature 2400 to 2600 K) at 66 to 71 K/ps, with its pressure corrected to DFT's, to 45% of their starting temperature, and then to 300 K in a few ps. VASP, in r²SCAN at one k-point, with collinear spin from a ferromagnetic start, then relaxed each glass's atoms and volume at 0 K. So fast a quench leaves more disorder than a real glass has, and the composition may really crystallise or unmix.", "cell": "Number 4 of 4. One cell's values scatter about the glass's.", "atoms_in_the_cell": {"B": 23, "Cu": 5, "Fe": 72}, "structure": {"method": "A learned potential's quench, relaxed in r²SCAN by VASP.", "cubic_cell_side_angstrom": 10.114, "positions_angstrom": {"B": [[8.13, 4.19, 3.03], [3.88, 1.31, 0.6], [5.15, 7.75, 7.37], [3.56, 2.21, 7.56], [3.85, 0.58, 6.76], [3.16, 8.9, 3.87], [2.26, 1.55, 3.75], [8.91, 0.2, 1.8], [0.4, 7.36, 1.92], [10.05, 5.22, 6.66], [2.02, 10.02, 2.98], [7.24, 4.45, 9.04], [7.19, 1.03, 8.05], [4.21, 6.9, 1.11], [0.24, 8.5, 6.05], [8.51, 8.31, 9.0], [0.24, 5.52, 1.42], [1.11, 1.67, 9.31], [5.76, 4.33, 6.41], [8.21, 0.53, 3.53], [7.25, 7.74, 3.15], [3.18, 5.84, 5.82], [0.39, 10.04, 6.94]], "Cu": [[6.37, 7.19, 1.39], [5.23, 3.3, 8.92], [3.55, 5.11, 9.58], [3.99, 3.49, 1.25], [2.4, 3.89, 3.21]], "Fe": [[7.22, 3.11, 7.42], [4.61, 9.07, 0.69], [6.82, 9.65, 2.1], [5.09, 7.22, 9.41], [5.72, 5.55, 8.02], [8.25, 0.32, 9.95], [1.1, 4.03, 0.15], [6.32, 1.36, 3.67], [5.27, 2.24, 6.31], [9.87, 1.94, 0.61], [4.61, 0.16, 4.8], [1.58, 4.41, 5.48], [7.51, 2.52, 9.69], [9.19, 5.0, 4.65], [8.02, 2.08, 2.02], [8.66, 6.25, 2.36], [8.57, 8.27, 0.91], [5.37, 6.34, 5.74], [2.02, 0.82, 7.73], [7.78, 5.37, 6.66], [8.75, 7.36, 5.12], [3.75, 8.2, 5.8], [9.36, 10.02, 5.17], [1.01, 8.34, 3.94], [1.42, 5.59, 8.18], [3.44, 6.65, 7.64], [0.17, 9.5, 9.09], [7.47, 1.23, 5.84], [2.56, 7.5, 9.82], [8.42, 9.52, 7.32], [2.62, 8.14, 2.03], [1.39, 3.19, 7.66], [2.91, 2.59, 9.43], [2.46, 10.1, 10.05], [2.03, 9.87, 5.47], [9.27, 3.33, 6.32], [0.08, 6.86, 9.91], [4.29, 2.47, 3.46], [5.88, 5.02, 0.43], [8.48, 4.42, 0.8], [7.73, 6.39, 9.46], [0.85, 5.99, 3.42], [7.12, 7.57, 7.37], [9.53, 7.06, 7.59], [0.04, 3.73, 2.55], [2.3, 5.74, 1.49], [6.86, 3.64, 4.84], [3.02, 2.25, 5.55], [6.26, 3.7, 2.39], [3.83, 9.06, 8.25], [4.37, 4.4, 4.78], [0.26, 0.97, 3.2], [9.01, 8.75, 3.13], [4.81, 0.97, 8.81], [9.32, 4.44, 8.57], [1.24, 6.73, 5.85], [4.58, 5.53, 2.61], [8.81, 2.47, 4.2], [3.97, 0.33, 2.45], [0.67, 9.39, 1.4], [6.79, 5.87, 3.86], [2.0, 1.8, 1.6], [5.03, 8.07, 3.28], [5.81, 1.52, 1.06], [0.73, 1.76, 5.55], [3.71, 4.27, 7.14], [5.83, 9.79, 6.87], [6.93, 9.06, 4.79], [6.5, 9.17, 9.23], [9.45, 1.57, 7.95], [1.6, 8.33, 7.7], [3.1, 6.64, 4.0]]}}, "density": {"method": "The volume that VASP's r²SCAN gave after the learned potential's quench.", "known_error": "Against 31 measured amorphous metals it was 3% high on average, and its root-mean-square error in a change was 9%.", "g_per_cm3": 7.36}}